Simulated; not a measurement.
{"formula": "TiSnO4", "space_group": "I-4m2", "property": "spin–orbit splittings at the band edges", "method": {"name": "r²SCAN with spin–orbit coupling", "program": "dft", "known_error": "In our tests on 11 semiconductors with no atom heavier than tellurium, r²SCAN's split-off energies were typically 5% under the measured ones (in Carrier and Wei, arXiv:cond-mat/0403409), while its gaps are usually too narrow, and its spin splittings have had only one test against measurement (Sakano et al., arXiv:1205.3005)."}, "notes": ["The bands, and so the gap, were made self-consistent with spin–orbit coupling, with no atom moved.", "Coordinates of k are in the reciprocal axes of the conventional cell.", "The remaining notes are on the crystal's structure and ground state.", "The gap in r²SCAN is typically 20 to 30% too narrow, by our tests."], "values": {"r²SCAN_gap_without_the_coupling_eV": 2.77, "r²SCAN_gap_with_the_coupling_eV": 2.77, "valence_top_at": "near k = (0.43, 0.42, 1)", "conduction_bottom_at": "Γ", "valence_spin_splitting_meV": 3, "conduction_spin_splitting_meV": 0, "conduction_spin_splitting_coefficient_α_eV_Å": "under 0.05"}, "structure": {"cell": {"a": 3.853, "c": 10.197}, "sites": [["Ti", "2a", 0, 0, 0], ["Sn", "2c", 0, 0.5, 0.25], ["O", "4e", 0, 0, 0.1954], ["O", "4f", 0, 0.5, 0.0424]], "relaxed_in": "r²SCAN", "starting_structure": "a calculated one from the Alexandria database"}, "ground_state": {"method": "r²SCAN", "program": "dft", "energy_above_hull_meV_per_atom": 82, "magnetic_order": "none"}, "notes_on_the_results": {"notes": ["Without the coupling, neither edge is a threefold level that lies clear of the other bands, so no split-off energy is given.", "Spins at the valence edge: the band's two branches lie 3.1 meV apart. The edge lies 0.172 Å⁻¹ from the zone-boundary point k = (0.5, 0.5, 0), where time reversal makes them meet, and 7.2 meV higher than the band there. That is more than the splitting, so the edge has been moved by something else, and no linear coefficient describes it.", "Spins at the conduction edge: the band's two branches lie within 1 meV of each other. Near Γ they have no splitting that is linear in k, or one with a coefficient under 0.05 eV Å.", "The remaining notes are on the crystal's structure and ground state.", "Another structure of this formula, one from the Materials Project in space group Cmmm, lies 56 meV per atom below the crystal."]}, "run_times": {"this_property": ["r²SCAN+SOC single point with band energies (6 atoms, 147 k-points, with a search for the band edges over many further k-points): 11 s on 16 vCPUs (AMD EPYC)."]}}